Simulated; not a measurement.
{"formula": "Y3Co2Ge3", "space_group": "Cmcm", "property": "relaxed structure and formation energy", "method": {"name": "r²SCAN", "program": "dft", "known_error": "On magnetic metals in our tests, it missed measured formation enthalpies by 0.08 eV per atom and volumes by 2% on average. Its competing phases and elements may have used one too. Put on one zero, their energies agreed within 0.13 meV per atom in nine of ten, but about one magnetic run in fifty ended in another state."}, "notes": ["A learned potential took the relaxation's first steps, and DFT finished it. No distortion of lower symmetry was looked for, except any that an order of spins or orbitals brings, so the crystal may be unstable against one.", "The hull is built from a list of measured and predicted phases of these elements, in the same method. Most of those were relaxed by a learned potential and then loosely by DFT, which in a few left the potential's cell as it was.", "In our tests the cohesive energies of 22 transition metals missed by 0.4 eV per atom on average, and a compound carries its elements' errors in proportion.", "The states at the Fermi level are averaged over about 0.1 eV.", "A label such as Y1 counts that element's sites, in the structure's order.", "The formation energy is relative to hcp Y (ferromagnetic in r²SCAN, unlike the real metal; the moments lower it by about 40 meV per atom), ferromagnetic fcc Co (lower in r²SCAN than its usual form) and diamond Ge.", "Our list of phases has no other structure of this formula, so none was compared.", "r²SCAN puts the magnetic metals Cr, Fe and Co too low in energy beside many of their compounds, so one that has been made can seem unstable, most of all where that element is among its competing phases. In our tests, the formation energies of CoSb, Co₂P, Zr₂Co, HfCo₂, FeGe, FeSi and Cr₃Si lay about 0.1 to 0.2 eV per atom above measured ones, but those of Pt's alloys with Cr or Fe (CrPt₃, FePt, FePt₃ and Fe₃Pt) lay about as far below.", "r²SCAN can give a metal moments that are too large, or that the real one lacks, and can choose the wrong order."], "structure": {"cell": {"a": 4.191, "b": 10.47, "c": 13.938}, "sites": [["Y", "4c", 0, 0.1367, 0.25], ["Y", "8f", 0, 0.4157, 0.1096], ["Co", "8f", 0, 0.29, 0.5867], ["Ge", "4c", 0, 0.8336, 0.25], ["Ge", "8f", 0, 0.122, 0.0411]], "relaxed_in": "r²SCAN", "before_relaxation": {"source": "a calculated one from the Materials Cloud three-dimensional crystals database, as copied in the data set Massive Atomic Diversity", "space_group": "Cmcm", "cell": {"a": 4.117, "b": 10.303, "c": 13.826}, "sites": [["Y", "4c", 0, 0.1398, 0.25], ["Y", "8f", 0, 0.4187, 0.1094], ["Co", "8f", 0, 0.292, 0.5974], ["Ge", "4c", 0, 0.8367, 0.25], ["Ge", "8f", 0, 0.1314, 0.0389]]}}, "values": {"formation_energy_eV_per_atom": -0.73, "energy_above_hull_meV_per_atom": 11, "cohesive_energy_eV_per_atom": 4.91, "band_gap_eV": 0.0, "states_at_fermi_level_per_eV_per_atom": 0.32, "unenhanced_sommerfeld_coefficient_mJ_per_K2_per_mol_of_atoms": 0.76, "density_g_per_cm3": 6.54, "volume_Å3_per_atom": 19.11, "magnetic_order": "antiferromagnetic", "kind_of_order_is_decided_in_this_method": true, "net_moment_μB_per_formula_unit": 0.0, "dimensions_of_bonding": 3, "is_polar": false, "nearest_neighbours_Å": {"Co–Ge": 2.38, "Y–Ge": 2.92}, "neighbours": {"Y1": "5 Ge (2 at 2.92, 2 at 2.94 and 1 at 3.17 Å), 4 Co at 3.19 Å and 6 Y (2 at 3.52 and 4 at 3.68 Å)", "Y2": "7 Ge (4 at 2.99, 2 at 3.16 and 1 at 3.22 Å), 4 Co (2 at 3.02, 1 at 3.04 and 1 at 3.10 Å) and 4 Y (1 at 3.52, 1 at 3.53 and 2 at 3.68 Å)", "Co": "4 Ge (2 at 2.38, 1 at 2.50 and 1 at 2.62 Å) and 6 Y at 3.02 to 3.19 Å", "Ge1": "2 Co at 2.62 Å (121° apart) and 7 Y (2 at 2.94, 4 at 2.99 and 1 at 3.17 Å)", "Ge2": "3 Co (2 at 2.38 and 1 at 2.50 Å), 1 Ge at 2.80 Å and 6 Y at 2.92 to 3.22 Å"}, "shortest_distances_of_other_pairs_Å": {"Co–Co": 3.31}, "lowest_mixture_of_other_formulas": [{"formula": "Y4Ge3", "space_group": "I-43d", "share_of_atoms": 0.525, "formation_energy_eV_per_atom": -1.013, "structure_is_by_analogy": true}, {"formula": "YCo2Ge2", "space_group": "I4/mmm", "share_of_atoms": 0.375, "formation_energy_eV_per_atom": -0.557, "structure_is_from": "the Materials Project"}, {"formula": "Co", "share_of_atoms": 0.1}], "energy_above_that_mixture_meV_per_atom": 11}, "notes_on_the_results": {"notes": ["The relaxed crystal is itself among the listed phases, one built by analogy with a form of Tb₃Co₂Ge₃."]}, "run_times": {"relaxation_and_ground_state": ["r²SCAN single point, 2 runs (16 atoms): 19 s (160 k-points, light settings) and 25 s (40 k-points, spin-polarised) on 4 vCPUs (AMD EPYC).", "r²SCAN single point, 17 runs (spin-polarised): from 10 s (16 atoms, 160 k-points, light settings) to 1.7 min (64 atoms, 48 k-points, light settings) on 16 vCPUs (AMD EPYC), summing to 11 min.", "r²SCAN relaxation, 2 runs (spin-polarised, 6 steps): 43 s (16 atoms, 180 k-points) and 52 s (32 atoms, 72 k-points) on 16 vCPUs (AMD EPYC).", "r²SCAN single point with band energies (32 atoms, 144 k-points, bands at 99 k-points, spin-polarised): 2.3 min on 16 vCPUs (AMD EPYC).", "Together these used 4.0 vCPU-hours."]}}